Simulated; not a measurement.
{"formula": "Cs2K3TlCl6", "space_group": "C2/m", "property": "orbital make-up of the electronic states", "method": {"name": "r²SCAN+rVV10, with Löwdin's projections of the states", "program": "our DFT code", "known_error": "In our tests on 61 crystals, our DFT code and VASP agreed within 0.05 eV on a centre and 1 point on a share nine times in ten, but another choice of orbitals often changes a share by 10 to 60% of itself, and typically moves a centre by 0.1 eV, or by 0.3 for an early metal's d and 0.7 for a metal's p."}, "notes": ["Our DFT code projects the states on free atoms' orbitals, made orthogonal by Löwdin's method, and our own script averages over energy, so counts and shares are approximate.", "A shell's centre is the mean energy of the middle 80% of its filled states, over all its element's atoms, and its marks are the means around their 10% and 90% points. Its count includes its share of the bonds, so a formally empty shell has one too.", "Energies are from the valence-band top, and states are counted down to −17 eV. A shell may have gaps between its marks, so its centre is a mean and needn't be a level. Weight in a distant band can pull a mark far out, and the centre too.", "The shares of the highest filled and the lowest empty state are means over any states that are degenerate with them. Those within 0.3 eV can differ, since a flatter band nearby can outweigh that state.", "The rest of the states lies in shells that aren't named, such as most elements' outer s, or in no orbital, as between the atoms. Most metals' empty p shells aren't projected on, so their neighbours' counts and shares take in part of that weight.", "The empty d shell of Cs isn't projected on, so the other atoms' shares take in part of that weight.", "These states are calculated without spin–orbit coupling, which would split Cs 5p and Tl 6p.", "The remaining notes are on the crystal's structure and ground state.", "Without spin–orbit coupling, the gap in r²SCAN+rVV10 of a halide of Tl or Pb is typically about 10% too narrow.", "With spin–orbit coupling a gap in r²SCAN+rVV10 is usually too narrow, so it needn't be nearer the real one than the gap without."], "structure": {"cell": {"a": 20.099, "b": 4.54, "c": 9.263, "beta": 104.74}, "sites": [["Cs", "4i", 0.3343, 0, 0.1686], ["K", "2a", 0, 0, 0], ["K", "4i", 0.3333, 0, 0.6636], ["Tl", "2c", 0, 0, 0.5], ["Cl", "4i", 0.1593, 0, 0.1019], ["Cl", "4i", 0.1676, 0, 0.5635], ["Cl", "4i", 0.4931, 0, 0.7496]], "relaxed_in": "r²SCAN+rVV10", "starting_structure": "a calculated one from the Alexandria database"}, "values": {"filled_shells": {"Cs 5p": {"electrons_per_atom": 6.0, "centre_eV": -6.47, "lower_mark_eV": -6.7, "upper_mark_eV": -6.1}, "K 3p": {"electrons_per_atom": 6.0, "centre_eV": -11.49, "lower_mark_eV": -11.7, "upper_mark_eV": -11.4}, "Tl 6s": {"electrons_per_atom": 1.9, "centre_eV": -2.98, "lower_mark_eV": -3.8, "upper_mark_eV": -0.1}, "Tl 6p": {"electrons_per_atom": 0.7, "centre_eV": null, "lower_mark_eV": null, "upper_mark_eV": -1.2}, "Cl 3p": {"electrons_per_atom": 5.7, "centre_eV": -1.08, "lower_mark_eV": -1.6, "upper_mark_eV": -0.7}}, "shares_within_0.3_eV_of_the_valence_band_top_percent": {"Cl 3p": 73, "Tl 6s": 25, "the rest": 2}, "shares_within_0.3_eV_of_the_conduction_band_bottom_percent": {"Tl 6p": 69, "Cl 3p": 9, "the rest": 21}, "shares_of_the_highest_filled_state_percent": {"Cl 3p": 75, "Tl 6s": 24, "the rest": 2}, "shares_of_the_lowest_empty_state_percent": {"Tl 6p": 60, "Cl 3p": 5, "the rest": 35}}, "ground_state": {"method": "r²SCAN+rVV10", "program": "our DFT code", "energy_above_hull_meV_per_atom": 32, "magnetic_order": "none"}, "notes_on_the_results": {"notes": ["Part of Tl 6p lies far down, among the s bands, which pull its lower mark down to −13.4 eV, and can pull its centre too, which comes out at −3.40 eV, so neither is given as a value.", "The highest energy at which Cs 5p holds most of the states is −6.29 eV, and the next band begins 2.45 eV above that. The highest energy at which K 3p holds most of the states is −11.34 eV, and the next band begins 1.85 eV above that."]}, "run_times": {"this_property": ["Our DFT code, r²SCAN+rVV10 single point with density of states (12 atoms, 108 k-points, 1,183-point k-mesh for the density of states): 89 s on 16 vCPUs (Intel Xeon)."]}}